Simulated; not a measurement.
{"formula": "Ca5Cu6O12", "space_group": "P2/c", "property": "a calculation that gave no result", "of": {"calculation": "the electrons' response", "settings": {"functional": "hse06"}}, "method": {"name": "the electrons' response in HSE06, for the crystal as relaxed in r²SCAN", "program": "dft"}, "notes": ["The remaining notes are on the crystal's structure and ground state.", "r²SCAN can choose the wrong magnetic order, or give one to a crystal that really has none."], "caution": "The crystal's structure or ground state is in some doubt; see the notes after the results.", "structure": {"cell": {"a": 5.434, "b": 6.354, "c": 16.799, "beta": 104.76}, "sites": [["Ca", "2e", 0, 0.26, 0.25], ["Ca", "4g", 0.005, 0.2505, 0.452], ["Ca", "4g", 0.0126, 0.2443, 0.8545], ["Cu", "2b", 0.5, 0.5, 0], ["Cu", "2f", 0.5, 0.018, 0.25], ["Cu", "4g", 0.4929, 0.0126, 0.082], ["Cu", "4g", 0.494, 0.4828, 0.6655], ["O", "4g", 0.2485, 0.4407, 0.5649], ["O", "4g", 0.2513, 0.0613, 0.9771], ["O", "4g", 0.2524, 0.0496, 0.1527], ["O", "4g", 0.2637, 0.4568, 0.3929], ["O", "4g", 0.264, 0.4693, 0.7323], ["O", "4g", 0.2704, 0.0038, 0.8117]], "relaxed_in": "r²SCAN", "starting_structure": "a calculated one from the Materials Project"}, "ground_state": {"method": "r²SCAN", "program": "dft", "energy_above_hull_meV_per_atom": 14, "magnetic_order": "antiferromagnetic"}, "notes_on_the_results": {"notes": ["The electrons, or their response, did not reach self-consistency.", "The remaining notes are on the crystal's structure and ground state.", "Without a U, the gap in r²SCAN of a compound with moments on an open d shell can be several times too narrow."]}, "run_times": {"this_calculation": ["HSE06 single point (92 atoms, 8 k-points, spin-polarised): 7.6 min on 16 vCPUs (AMD EPYC).", "HSE06 DFPT permittivity and Born charges with their ground state, stopped by an error, 2 runs (92 atoms, 8 k-points, spin-polarised): 2.2 to 2.4 h each on 32 vCPUs (Intel Xeon).", "Together these used 150 vCPU-hours."]}}